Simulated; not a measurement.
{"formula": "Li4PbCoO6", "space_group": "C2", "property": "relaxed structure and formation energy", "method": {"name": "r²SCAN+U (U = 2.3 eV on Co)", "program": "our DFT code", "known_error": "On oxides and halides with a U in our tests, it missed measured formation enthalpies by 0.03 eV per atom and volumes by 1% on average. Its competing phases and elements may have used any of our builds. Put on one zero, their energies agreed within 0.13 meV per atom in nine of ten, but about one magnetic run in fifty ended in another state."}, "notes": ["The values with spin–orbit coupling rest on a further run, with no atom moved and the spins started along c. All the others leave it out. In our tests on six compounds, our DFT code and VASP differed by 0.01 eV per atom on average in the coupling's effect on the formation energy.", "The hull is built from a list of measured and predicted phases of these elements, in the same method. Most of those were relaxed by a learned potential and then loosely by DFT, which in a few left the potential's cell as it was.", "The energies of the metals with a U, and of O₂, F₂ and Cl₂, each have a shift that is fitted to measured formation enthalpies.", "A label such as Li1 counts that element's sites, in the structure's order.", "The formation energy is relative to bcc Li, fcc Pb, Co's fitted energy and O₂'s fitted energy.", "Our list of phases has no other structure of this formula, so none was compared.", "Its gap is called direct or indirect in the zone of the magnetic cell, which is twice as large as the crystal's primitive cell and folds its bands.", "In our tests on oxides, the gap in r²SCAN with a U missed measured ones by 0.5 eV on average, and was about as often too wide as too narrow.", "r²SCAN+U can choose the wrong magnetic order, or give one to a crystal that really has none."], "caution": "Some of these results are doubtful; see the notes after them.", "values": {"formation_energy_eV_per_atom": -1.639, "energy_above_hull_meV_per_atom": 30, "band_gap_eV": 1.85, "gap_is_direct": false, "least_direct_gap_eV": 2.01, "density_g_per_cm3": 5.65, "volume_Å3_per_atom": 9.54, "magnetic_order": "antiferromagnetic", "kind_of_order_is_decided_in_this_method": true, "net_moment_μB_per_formula_unit": 0.0, "formation_energy_with_spin_orbit_eV_per_atom": -1.62, "band_gap_with_spin_orbit_eV": 1.84, "dimensions_of_bonding": 3, "is_polar": true, "nearest_neighbours_Å": {"Co–O": 1.89, "Li–O": 1.95, "Pb–O": 2.16}, "neighbours": {"Li1": "6 O (2 at 1.95, 2 at 2.03 and 2 at 2.62 Å) and 1 Li at 2.59 Å [LiO₆ octahedron, uneven bonds, angles 79 to 102°]", "Li2": "6 O (2 at 2.01, 2 at 2.05 and 2 at 2.49 Å) [LiO₆ octahedron, uneven bonds, angles 82 to 97°]", "Li3 and Li4": "6 O at 2.03 to 2.26 Å [LiO₆ octahedron, uneven bonds, angles 76 to 109°]", "Pb": "6 O (4 at 2.16 and 2 at 2.17 Å) [PbO₆ octahedron, angles 77 to 97°]", "Co": "6 O (2 at 1.89, 2 at 1.90 and 2 at 1.92 Å) [CoO₆ octahedron]", "O1": "1 Co at 1.89 Å, 4 Li at 1.95 to 2.26 Å and 1 Pb at 2.17 Å", "O2 and O3": "1 Co at 1.90 to 1.92 Å, 4 Li (3 at 2.01 to 2.25 and 1 at 2.49 to 2.62 Å) and 1 Pb at 2.16 Å"}, "shortest_distances_of_other_pairs_Å": {"Li–Co": 2.81, "Li–Pb": 3.0, "Pb–Co": 3.02}, "lowest_mixture_of_other_formulas": [{"formula": "Li2CoO3", "space_group": "C2/m", "share_of_atoms": 0.5, "formation_energy_eV_per_atom": -1.682, "structure_is_from": "the Materials Project"}, {"formula": "Li2PbO3", "space_group": "C2/c", "share_of_atoms": 0.5, "formation_energy_eV_per_atom": -1.657, "structure_is_from": "the Materials Project"}], "energy_above_that_mixture_meV_per_atom": 30}, "structure": {"cell": {"a": 5.179, "b": 9.178, "c": 5.069, "beta": 108.09}, "sites": [["Li", "2a", 0, 0, 0], ["Li", "2a", 0, 0.2827, 0], ["Li", "2a", 0, 0.6147, 0], ["Li", "2b", 0, 0.4688, 0.5], ["Pb", "2b", 0, 0.8033, 0.5], ["Co", "2b", 0, 0.1335, 0.5], ["O", "4c", 0.2298, 0.1333, 0.2739], ["O", "4c", 0.2164, 0.2793, 0.7316], ["O", "4c", 0.2201, 0.9866, 0.7323]], "relaxed_in": "r²SCAN+U (U = 2.3 eV on Co)", "before_relaxation": {"source": "a calculated one from the Open Quantum Materials Database", "space_group": "C2", "cell": {"a": 5.258, "b": 9.102, "c": 5.174, "beta": 109.52}, "sites": [["Li", "2a", 0, 0, 0], ["Li", "2a", 0, 0.3166, 0], ["Li", "2a", 0, 0.6331, 0], ["Li", "2b", 0, 0.483, 0.5], ["Pb", "2b", 0, 0.8167, 0.5], ["Co", "2b", 0, 0.1533, 0.5], ["O", "4c", 0.2304, 0.1459, 0.2682], ["O", "4c", 0.2314, 0.2977, 0.7438], ["O", "4c", 0.2336, 0.9917, 0.7444]]}}, "notes_on_the_results": {"notes": ["DFT reaches this structure both by itself and after a learned potential has taken the relaxation's first steps. No distortion of lower symmetry was looked for, except any that an order of spins or orbitals brings, so the crystal may be unstable against one.", "Through their 6 O, Li1 to Li3 each share edges with 8 Li, 2 Pb and 2 Co, and corners with 2 Li (Li–O–Li 169 to 172°), 2 Pb and 2 Co. Through its 6 O, Li4 shares edges with 6 Li, 3 Pb and 3 Co, and corners with 6 Li (Li–O–Li 169 to 172°). Through its 6 O, Pb shares edges with 9 Li and 3 Co, and corners with 6 Li. Through its 6 O, Co shares edges with 9 Li and 3 Pb, and corners with 6 Li.", "Occupations of the d shells' natural orbitals, out of 1 for each spin, with U = 2.3 eV on Co: Co, majority 1.00 × 2, 0.99, 0.56, 0.55 and minority 0.99 × 2, 0.41 × 2, 0.16.", "The electrons with a U may settle in several states, and this is the lowest that a search found in this cell."]}, "run_times": {"relaxation_and_ground_state": ["The learned potential PET-OMat, first guess at the structure, which DFT may not use (12 atoms): 8 s on 4 vCPUs (Intel Xeon).", "Our DFT code, r²SCAN+U single point, 29 runs: from 13 s (12 atoms, 100 k-points, light settings) to 71 s (12 atoms, 80 k-points, spin-polarised) on 4 vCPUs (Intel Xeon), summing to 16 min.", "Our DFT code, r²SCAN+U single point, 28 runs (spin-polarised): from 6 s (12 atoms, 252 k-points, light settings) to 77 s (24 atoms, 168 k-points) on 16 vCPUs, summing to 9.2 min.", "Our DFT code, r²SCAN+U search for the lowest filling of the orbitals, 4 runs (spin-polarised, light settings): from 53 s (24 atoms, 12 k-points) to 4.2 min (12 atoms, 3×3×3 k-mesh) on 4 vCPUs (Intel Xeon), summing to 9.9 min.", "Our DFT code, r²SCAN+U relaxation, 4 runs (12 atoms, spin-polarised): from 11 s (100 k-points, 7 steps) to 26 s (180 k-points, 5 steps) on 16 vCPUs (Intel Xeon), summing to 67 s.", "Our DFT code, r²SCAN+U single point with band energies, 4 runs (24 atoms, spin-polarised): from 7 s (30 k-points, bands at 13 k-points) to 93 s (168 k-points, bands at 132 k-points) on 16 vCPUs, summing to 4.6 min.", "Our DFT code, r²SCAN+U+SOC single point with band energies (24 atoms, 30 k-points, bands at 13 k-points): 51 s on 16 vCPUs (Intel Xeon).", "Together these used 5.9 vCPU-hours."]}}